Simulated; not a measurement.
{"formula": "Ba2CoB6O12", "space_group": "R-3", "property": "vacancy", "of": {"defect": "O vacancy", "site": ["O", "18f", 0.0522, 0.2149, 0.4107], "charge": 0}, "method": {"name": "r²SCAN+U (U = 2.3 eV on Co) supercell, relaxed in a fixed cell", "program": "dft", "known_error": ""}, "notes": ["It is in a ferromagnetic supercell of 126 atoms that repeats every 11.8 Å.", "With a U, the energy of elemental O has a shift that is fitted to measured formation enthalpies.", "In the compound the chemical potential of O is at most its element's, and wherever it is lower, the vacancy costs less by as much.", "Only the neutral defect was calculated, though in a crystal with a gap a charged one may cost less.", "An element's sites are numbered in the order in which the structure lists them.", "The remaining notes are on the crystal's structure and ground state.", "In our tests on oxides, the gap in r²SCAN with a U missed measured ones by 0.5 eV on average, and was about as often too wide as too narrow.", "r²SCAN+U can choose the wrong magnetic order, or give one to a crystal that really has none."], "caution": "Some of these results are doubtful; see the notes after them.", "values": {"formation_energy_with_its_atom_put_in_its_element_eV": 6.06, "element_as": "O₂'s fitted energy", "change_of_net_moment_muB": 0.0}, "structure": {"cell": {"a": 7.083, "c": 16.632}, "sites": [["Ba", "6c", 0, 0, 0.2105], ["Co", "3a", 0, 0, 0], ["B", "18f", 0.0551, 0.2238, 0.5888], ["O", "18f", 0.0031, 0.7644, 0.0802], ["O", "18f", 0.0522, 0.2149, 0.4107]], "relaxed_in": "r²SCAN+U (U = 2.3 eV on Co)", "starting_structure": "a measured one from the Crystallography Open Database"}, "ground_state": {"method": "r²SCAN+U", "program": "dft", "energy_above_hull_meV_per_atom": 6, "magnetic_order": "ferromagnetic", "kind_of_order_is_decided_in_this_method": false}, "notes_on_the_results": {"notes": ["Of the sites that DFT relaxed, the cheapest is O2.", "Relaxing moves the nearest atoms: 2 B by 0.25 Å inwards on average. The distances that shorten by 0.4 Å or more, to under 3.6 Å, are 1 B–B from 2.48 to 1.84 Å and 2 B–O from 3.68 to 3.00 Å.", "The crystal's gap in r²SCAN+U is 3.89 eV, and the vacancy leaves no level deep in it, and no free electrons or holes. Its empty levels lie down to about 0.2 eV under the conduction band, and its filled levels lie in the valence band or near it, so any electrons that it frees lie that low, which doesn't rule out a deep donor.", "Taken as a simple anion's, the vacancy frees two electrons. A U can hold them on single atoms, so relaxations were started with them on chosen atoms, and with none chosen. In the lowest, no single atom with a U takes up much of them. Every start ended in that state. Other placements may be lower.", "A learned potential (PET-OMat) gave DFT its first guesses, and found no other low minimum by pushing the atoms around this vacancy. Also relaxed: another O2, 0.02 eV higher (its largest move is O's 0.45 Å and its shortest new contact is B–B at 1.84 Å); a third O2, 0.04 eV higher (its largest move is O's 0.46 Å and its shortest new contact is B–B at 1.85 Å); O1, 0.46 eV higher (its largest move is Co's 0.36 Å, its shortest new contact is B–Co at 2.38 Å and its highest filled level lies about 0.9 eV above the valence band); another O1, 0.46 eV higher; a third O1, 0.48 eV higher.", "The remaining notes are on the crystal's structure and ground state.", "The magnetic order is undecided, since the lowest states are too close to rank with confidence."]}, "run_times": {"this_property": ["The learned potential PET-OMat, relaxations of a supercell with a vacancy (125 atoms, 6 defect positions): 4.5 min on 16 vCPUs (AMD EPYC).", "r²SCAN+U relaxation in a fixed cell, 10 runs (8 k-points, spin-polarised): from 1.8 min (126 atoms, 6 steps) to 18 min (125 atoms, 10 steps) on 16 vCPUs, summing to 75 min.", "r²SCAN+U single point, 5 runs (spin-polarised): from 18 s (21 atoms, 108 k-points) to 5.7 min (125 atoms, 18 k-points) on 16 vCPUs, summing to 12 min.", "Together these used 24 vCPU-hours.", "Its runs, timed or not, include those on the perfect crystal, but not any shared ones behind its element's energy."]}}